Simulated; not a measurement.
{"formula": "Sc2Te", "space_group": "Pnma", "property": "relaxed structure and formation energy", "method": {"name": "r²SCAN", "program": "dft", "known_error": "On compounds other than oxides and halides in our tests, it missed measured formation enthalpies by 0.06 eV per atom and volumes by 1.6% on average. Its competing phases and elements may have used any of our builds. Put on one zero, their energies agreed within 0.13 meV per atom in nine of ten, but about one magnetic run in fifty ended in another state."}, "notes": ["A learned potential took the relaxation's first steps, and DFT finished it. No distortion of lower symmetry was looked for, except any that an order of spins or orbitals brings, so the crystal may be unstable against one.", "The values with spin–orbit coupling rest on a further run, with no atom moved. All the others leave it out.", "The hull is built from a list of measured and predicted phases of these elements, in the same method. Most of those were relaxed by a learned potential and then loosely by DFT, which in a few left the potential's cell as it was.", "In our tests the cohesive energies of 22 transition metals missed by 0.4 eV per atom on average, and a compound carries its elements' errors in proportion.", "The states at the Fermi level are averaged over about 0.1 eV.", "A label such as Sc1 counts that element's sites, in the structure's order.", "The formation energy is relative to hcp Sc (ferromagnetic in r²SCAN, unlike the real metal; the moments lower that metal by about 40 meV per Sc atom) and trigonal Te.", "Our list of phases has no other structure of this formula, so none was compared."], "values": {"formation_energy_eV_per_atom": -0.924, "energy_above_hull_meV_per_atom": 0, "cohesive_energy_eV_per_atom": 4.37, "band_gap_eV": 0.0, "states_at_fermi_level_per_eV_per_atom": 0.8, "unenhanced_sommerfeld_coefficient_mJ_per_K2_per_mol_of_atoms": 1.89, "density_g_per_cm3": 5.08, "volume_Å3_per_atom": 23.71, "magnetic_order": "none", "formation_energy_with_spin_orbit_eV_per_atom": -0.917, "band_gap_with_spin_orbit_eV": 0.0, "states_at_fermi_level_with_spin_orbit_per_eV_per_atom": 0.8, "dimensions_of_bonding": 3, "is_polar": false, "nearest_neighbours_Å": {"Sc–Te": 2.86}, "neighbours": {"Sc1": "2 Te at 2.98 and 3.18 Å and 10 Sc at 3.03 to 3.56 Å", "Sc2": "3 Te (1 at 2.93 and 2 at 2.96 Å) and 9 Sc at 3.12 to 3.66 Å", "Sc3": "5 Te (1 at 2.86 and 4 at 2.92 Å) and 3 Sc (2 at 3.33 and 1 at 3.48 Å)", "Sc4": "5 Te at 2.97 to 3.31 Å and 4 Sc (2 at 3.28 and 2 at 3.33 Å)", "Sc5": "4 Te (2 at 2.98 and 2 at 3.00 Å) and 5 Sc (2 at 3.20, 2 at 3.27 and 1 at 3.49 Å)", "Sc6": "5 Te (2 at 2.94, 2 at 2.95 and 1 at 2.96 Å) and 7 Sc at 3.49 to 3.71 Å", "Te1": "7 Sc at 2.86 to 2.98 Å", "Te2": "8 Sc at 2.92 to 3.14 Å", "Te3": "9 Sc at 2.92 to 3.31 Å"}, "lowest_mixture_of_other_formulas": [{"formula": "Sc8Te3", "space_group": "C2/m", "share_of_atoms": 0.524, "formation_energy_eV_per_atom": -0.761, "structure_is_from": "the Materials Project"}, {"formula": "Sc3Te2", "space_group": "Pnma", "share_of_atoms": 0.476, "formation_energy_eV_per_atom": -1.089, "structure_is_from": "Alexandria"}], "energy_above_that_mixture_meV_per_atom": -7}, "structure": {"cell": {"a": 20.206, "b": 3.945, "c": 10.707}, "sites": [["Sc", "4c", 0.0091, 0.25, 0.1058], ["Sc", "4c", 0.1072, 0.25, 0.8401], ["Sc", "4c", 0.1642, 0.25, 0.5334], ["Sc", "4c", 0.2716, 0.25, 0.2535], ["Sc", "4c", 0.3633, 0.25, 0.5685], ["Sc", "4c", 0.4683, 0.25, 0.8795], ["Te", "4c", 0.1254, 0.25, 0.2764], ["Te", "4c", 0.2351, 0.25, 0.9685], ["Te", "4c", 0.4248, 0.25, 0.1435]], "relaxed_in": "r²SCAN", "before_relaxation": {"source": "a calculated one from the Materials Project", "space_group": "Pnma", "cell": {"a": 20.258, "b": 3.952, "c": 10.719}, "sites": [["Sc", "4c", 0.0089, 0.25, 0.1055], ["Sc", "4c", 0.1072, 0.25, 0.8403], ["Sc", "4c", 0.1644, 0.25, 0.5337], ["Sc", "4c", 0.2715, 0.25, 0.2546], ["Sc", "4c", 0.3639, 0.25, 0.5686], ["Sc", "4c", 0.4685, 0.25, 0.8792], ["Te", "4c", 0.1252, 0.25, 0.2764], ["Te", "4c", 0.235, 0.25, 0.9697], ["Te", "4c", 0.4247, 0.25, 0.1427]]}}, "notes_on_the_results": {"notes": ["Through its 2 to 5 Te, each Sc shares a face with 0 to 1 Sc, edges with 2 to 11 Sc, and corners with 10 to 18 Sc (Sc–Te–Sc 61 to 151°).", "The relaxed crystal is itself among the listed phases, one from the Materials Project, and the Materials Project or the COD lists a sample in its space group.", "No lower state came from starting with parallel or opposed spins. The first, coarse run had moments, which died in the relaxation."]}, "run_times": {"relaxation_and_ground_state": ["The learned potential PET-MAD, first guess at the structure, which DFT may not use (36 atoms): 13 s on 4 vCPUs (AMD EPYC).", "r²SCAN single point, 24 runs: from 22 s (36 atoms, 72 k-points, light settings) to 3.8 min (72 atoms, 36 k-points, spin-polarised, light settings) on 16 vCPUs (AMD EPYC), summing to 33 min.", "r²SCAN relaxation, 2 runs (36 atoms, 48 k-points, spin-polarised): 3.2 min (6 steps) and 3.3 min (7 steps) on 16 vCPUs (AMD EPYC).", "r²SCAN single point with band energies (36 atoms, 72 k-points, bands at 90 k-points): 77 s on 16 vCPUs (AMD EPYC).", "r²SCAN single point with density of states (36 atoms, 24 k-points, 192-point k-mesh for the density of states): 40 s on 16 vCPUs (AMD EPYC).", "r²SCAN+SOC single point with density of states (36 atoms, 24 k-points, 192-point k-mesh for the density of states): 2.3 min on 16 vCPUs (AMD EPYC).", "Together these used 12 vCPU-hours."]}}